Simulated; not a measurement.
{"formula": "ZnSe", "space_group": "R3m", "property": "piezoelectric response", "method": {"name": "r²SCAN, from the Berry phases and stresses of strained cells, the Born charges and the vibrations at Γ, at 0 K", "program": "dft", "known_error": "In our tests of r²SCAN on three crystals like wurtzite, d₃₃ was 2 to 20% from the measured one, and a soft crystal's coefficients, or those whose electrons' and atoms' parts largely cancel, can be much further off."}, "notes": ["The coefficients are the independent ones of one domain, in Voigt's notation, with x along a and y in the plane of a and b. e is for a held strain, and d for a free crystal. Both change sign in the inverted crystal.", "The remaining notes are on the crystal's structure and ground state.", "The gap in r²SCAN is typically 20 to 30% too narrow, by our tests."], "caution": "Some of these results are doubtful; see the notes after them.", "values": {"largest_longitudinal_e_C_per_m2": 0.04, "largest_longitudinal_d_pC_per_N": 0.5, "largest_shear_d_pC_per_N": 1.1, "size_of_hydrostatic_d_pC_per_N": 0.4, "largest_longitudinal_g_mV_m_per_N": 6.4, "largest_thickness_coupling_k2_percent": 0.0, "largest_shear_thickness_coupling_k2_percent": 0.0, "largest_clamped_film_e31f_C_per_m2": 0.05, "largest_harvesting_figure_GPa": 0.03, "e_C_per_m2": {"e15": -0.03, "e22": 0.0, "e31": -0.05, "e33": 0.01}, "d_pC_per_N": {"d15": -1.1, "d22": 0.0, "d31": -0.4, "d33": 0.3}, "elastic_constants_GPa": {"C11": 108, "C12": 48.8, "C13": 37.1, "C33": 125, "C44": 25.1, "C14": 3.4}}, "structure": {"cell": {"a": 4.002, "c": 29.531}, "sites": [["Zn", "3a", 0, 0, 0], ["Zn", "3a", 0, 0, 0.2224], ["Zn", "3a", 0, 0, 0.4446], ["Se", "3a", 0, 0, 0.0833], ["Se", "3a", 0, 0, 0.3054], ["Se", "3a", 0, 0, 0.5279]], "relaxed_in": "r²SCAN", "starting_structure": "a calculated one from the Alexandria database"}, "ground_state": {"method": "r²SCAN", "program": "dft", "energy_above_hull_meV_per_atom": 0, "magnetic_order": "none"}, "notes_on_the_results": {"notes": ["The longitudinal e is largest in size along (x, y, z) = (0.00, −0.84, 0.54), at −0.04 C/m². Of that, +0.44 comes from the electrons with the atoms held, and −0.48 from the atoms' shifts, to which the vibration at 205 cm⁻¹ (53% Zn and 47% Se, by kinetic energy) gives −0.30.", "A plate's most nearly longitudinal thickness vibration has a coupling k² of under 0.1%, however the plate is cut. A shear thickness vibration's k² is under 0.1% in any cut.", "In a film that its substrate holds in the plane, the transverse coefficient e₃₁,f, which is the charge on its faces for a stretch in the plane, is up to 0.05 C/m² in size, with the film's normal along c. The harvesting figure e₃₁,f²/ε is under 0.1 GPa.", "In size, the largest longitudinal d is 0.5 pC/N, along (x, y, z) = (0.00, −0.85, 0.53). The largest voltage coefficient g of a plate with electrodes on its faces, which is d over the free crystal's permittivity, both along its normal, is 6.4 mV m/N, along (x, y, z) = (0.00, −0.85, 0.52). The largest shear coefficient of any cut is 1.1 pC/N in size, with the field along any direction normal to c, and the shear in a plane that contains the field. The hydrostatic coefficient, which is the polarisation that an equal pressure on all sides gives, is 0.4 pC/N in size. For a field along the polar axis, in whichever sense gives the larger result, the least of the three principal strain coefficients is −0.3 pC/N. That is no further from zero than its error of 0.8 pC/N, so its sign isn't settled.", "No total e here reaches 0.1 C/m², and two programs' values can differ by 0.02 C/m², so e and the figures that follow from it are rough."]}, "run_times": {"this_property": ["r²SCAN DFPT Γ-point phonons, permittivity and Born charges with their ground state (6 atoms, 121 k-points, 392-point k-mesh for the density and further k-points of its own for the field's response): 23 s on 16 vCPUs (AMD EPYC).", "r²SCAN single point with Berry-phase polarisation, 5 runs (6 atoms, 8×8×8 k-mesh): 16 to 31 s each on 4 vCPUs (AMD EPYC), summing to 2.2 min.", "Together these used 15 vCPU-minutes."]}}